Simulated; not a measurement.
{"formula": "Mg3ZnO4", "space_group": "Pmmm", "property": "point defect", "of": {"defect": "Li on Zn's site"}, "method": {"name": "r²SCAN supercell at one k-point, searched from several starting structures in PBEsol, corrected for its size, and set against HSE06's band edges", "program": "VASP 6.6.1, with our DFT code for the band edges and the permittivity, and pydefect 0.10.1 for the correction", "known_error": "Twenty-four acceptors' levels were 0.26 eV from measured ones on average, and mostly too deep, and localised holes were up to 0.8 eV too deep; formation energies were 0.5 eV off for Schottky and Frenkel pairs, nearly all in halides, and a like calculation of neutral oxygen vacancies was 0.8 eV off."}, "notes": ["Charges from +1 to −1 were calculated, in a supercell of 96 atoms whose images lie 10.3 Å apart. There, at one mean-value k-point, away from Γ, VASP relaxed nine defect structures with PBEsol, and then, with r²SCAN, the best at each charge that the defect held. A relaxation stops, often at its first step in the second functional, once it is predicted to gain under 4 meV more in the first or 8 meV in the second, and that gain is counted. One that runs out of steps may have up to 50 meV left. The size correction (after Kumagai and Oba) uses a static permittivity of 11.9 to 13.0 by axis.", "The remaining notes are on the crystal's structure and ground state.", "The gap in r²SCAN is typically 20 to 30% too narrow, by our tests."], "caution": "Some of these results are doubtful; see the notes after them.", "values": {"host_band_gap_eV": 4.88, "stable_charges": [0, -1], "further_charges_may_be_stable": true, "transition_levels": [{"charges": "0/-1", "above_valence_band_eV": 0.79, "below_conduction_band_eV": 4.09, "kind": "hole localised at the defect"}], "formation_energy_with_fermi_level_at_valence_band_top_eV": {"0": 0.82, "-1": 1.61}, "formation_energy_with_fermi_level_in_mid_gap_eV": -0.82, "growth_for_these_energies": {"favours_the_defect": "most", "chemical_potentials_from_elements_at_0_K_eV": {"Li": -2.47, "Zn": -2.17}, "in_equilibrium_with": ["the phases into which the crystal would decompose, in its place", "O₂ gas at 1000 K and 1 bar", "solid ZnO from the Materials Project", "solid Li₁₀Zn₄O₉ from the Materials Project"]}, "unpaired_electrons": {"0": 1, "-1": 0}}, "structure": {"cell": {"a": 2.988, "b": 4.219, "c": 5.968}, "sites": [["Mg", "1a", 0, 0, 0], ["Mg", "2t", 0.5, 0.5, 0.2501], ["Zn", "1c", 0, 0, 0.5], ["O", "1e", 0, 0.5, 0], ["O", "1g", 0, 0.5, 0.5], ["O", "2s", 0.5, 0, 0.2447]], "relaxed_in": "r²SCAN", "starting_structure": "a calculated one from the Alexandria database"}, "ground_state": {"method": "r²SCAN", "program": "our DFT code", "energy_above_hull_meV_per_atom": 23, "magnetic_order": "none"}, "notes_on_the_results": {"notes": ["Aligned by the mean electrostatic potential, HSE06's valence-band top lies 0.97 eV below r²SCAN's, and its conduction-band bottom 0.17 eV above r²SCAN's, whose gap is 3.74 eV with the supercell's settings. Unless it is said below, a deep level stays put while those edges move, so its depth changes by that edge's shift.", "At the level (0/−1) the hole is localised on and around one Zn (one with 6 O neighbours). Its energy is taken from the orbital that it empties, in the distorted cell with that orbital filled, since r²SCAN would spread it out, and moves with the valence-band top from r²SCAN to HSE06. In our tests holes that spread this far over their neighbours came out 0.2 to 0.3 eV too deep in a cell of the usual size. It isn't known whether the defect can turn positive, since no starting structure put a second hole into the first one's distortion.", "At a charge of −1, it has 6 O at 2.12 to 2.18 Å, where Zn had 6 O at 2.13 Å. At a charge of 0 the defect has the localised hole. 32% of its orbital is on one Zn, with 36% in all on two O nearby. The Zn's 6 bonds to O, of 2.06 to 2.15 Å, shorten by between 0.03 and 0.13 Å.", "These energies put the crystal 23 meV per atom above its competing phases of other formulas, which is within the functional's error, so it is taken as level with them, which narrows the chemical potentials' range or fixes them.", "The following capture's numbers are only for information, and aren't settled, since the carrier is loosely trapped, and in GaN such a one's emission came out 0.8 eV too low. At a charge of 0 the defect can capture an electron from the conduction-band bottom, which frees 4.09 eV. The atoms then move, by 1.1 amu^½ Å in mass-weighted distance, and give 0.88 eV to phonons, so the emission peaks at 3.20 eV. Of that relaxation, 0.39 eV is the correction for the cell's size, mostly for the ions' polarisation beyond it. The motion and its forces are only those within the cell. By the forces that set off that motion, the phonons' mean energy is 72 meV, and so the Huang–Rhys factor is 12. That makes the band 0.59 eV wide at half its height in the cold, and 0.63 eV at 300 K. The two states' parabolas cross 2.9 eV up, which is the classical barrier to capture without light. Any error in HSE06's gap passes into these energies.", "By this method a hole also traps itself in the perfect crystal, by 0.35 eV, so no more than the rest of its depth binds it to the defect.", "With the Fermi level at the valence-band top, the formation energy is 2.33 eV at a charge of +1. By these runs that charge is never stable, and in a larger cell the defect may not keep it.", "O₂ is taken as no richer than at 1000 K and 1 bar, and all else is at 0 K. With the Fermi level less than 3.26 eV below the conduction-band bottom its energy is below zero, so it would form until it had pushed the Fermi level back.", "Only the nearest neighbours are listed, so longer bonds may be left out. HSE06 often makes so wide a gap too narrow, by a few tenths of an eV or, in the widest, by over 2 eV, so levels may lie further from one edge or both than is given, and one just inside the true gap may be missed. The edges' error also passes into the formation energies of charged states, and of those with a shallow or localised carrier.", "Another form of this crystal is 1 meV per atom lower, so this one may be unstable to a distortion that this supercell can't hold."]}, "run_times": {"this_property": ["Our DFT code, r²SCAN single point (8 atoms, 120 k-points): 6 s on 4 vCPUs (AMD EPYC).", "Our DFT code, HSE06 single point with band energies (8 atoms, 108 k-points, bands at 4 k-points): 30 s on 16 vCPUs (AMD EPYC).", "Our DFT code, r²SCAN single point with band energies (8 atoms, 256 k-points, bands at 4 k-points): 6 s on 4 vCPUs (AMD EPYC).", "Our DFT code, r²SCAN DFPT Γ-point phonons, permittivity and Born charges with their ground state (8 atoms, 120 k-points, further k-points of its own for the field's response): 13 s on 16 vCPUs (AMD EPYC).", "pydefect, finite-size charge corrections, 13 runs: 2 to 4 s each on 4 vCPUs, summing to 34 s.", "Its runs, timed or not, include those on the perfect crystal, and any on an element, but not those behind its hull of competing phases."]}}